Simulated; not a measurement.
{"formula": "LaMg2Ga6", "space_group": "P6/mmm", "property": "optical response and colour of a metal", "method": {"name": "r²SCAN", "program": "dft", "known_error": "In our tests on 21 metals, its reflectance near 633 nm missed the measured one by 4 percentage points in the median, but by 19 to 28 in copper, TiN and AuAl₂, and in an earlier test by 38 in VN."}, "notes": ["The spectrum is that of independent particles, without local fields or spin–orbit coupling. The free electrons' damping isn't calculated, but taken as 0.1 eV. The transitions between bands are smeared by 0.1 eV, and their lifetimes, which would smooth peaks and dips, are left out.", "A reflectance is a flat surface's at normal incidence, and the colour is that of its mirror reflection in daylight. They and ε are means over polarisations. The film is free-standing and has that mean ε, and the sunlight is AM1.5G. The sphere is far smaller than the wavelength, and a value for a range is a mean over photon energy. The dip is the lowest clear local minimum from 390 to 750 nm, and its place is only rough.", "r²SCAN misplaces the f levels of La, so the transitions from or to them are unreliable.", "The lowest plasmon is taken as the first energy at which ε₁ rises through zero with an ε₂ under 2, or under 5 if that zero is sharp. The strongest peak of energy loss can lie far higher. Over 8 eV ε₁ often grazes zero, so the plasmon can be many eV wide, and another zero could have counted. Its energy hasn't been tested against measurement."], "caution": "The crystal's structure or ground state is in some doubt; see the notes after the results.", "values": {"unscreened_plasma_energy_of_free_electrons_eV": 3.94, "least_unscreened_plasma_energy_over_polarisations_eV": 3.21, "polarisation_of_plasmon_and_onset": "along c", "lowest_plasmon_eV": 13.43, "interband_onset_eV": null, "reflectance_percent": {"450 nm": 59, "550 nm": 56, "633 nm": 56, "650 nm": 57}, "permittivity_at_633_nm": {"ε1": 3.6, "ε2": 28}, "dip_in_reflectance": {"wavelength_nm": 600, "reflectance_percent": 55}, "interband_ε2": {"0.5 eV": 49, "0.75 eV": 28, "1 eV": 24, "1.25 eV": 30, "1.5 eV": 24, "2 eV": 28, "3 eV": 18, "5 eV": 6.5}, "colour_CIELAB": {"L*": 80, "a*": 0, "b*": -3, "C*": 3}, "sunlight_absorbed_by_an_opaque_piece_percent": 41, "daylight_through_a_10_nm_film_percent": 14, "width_of_hyperbolic_range_eV": 0.0, "absorption_of_a_small_sphere_in_water_um2_per_um3": {"400 to 700 nm": 11, "700 to 1350 nm": 5.0}, "mean_interband_ε2_from_800_to_2500_nm": 28}, "structure": {"cell": {"a": 7.289, "c": 4.196}, "sites": [["La", "1a", 0, 0, 0], ["Mg", "2c", "1/3", "2/3", 0], ["Ga", "6k", 0.3371, 0, 0.5]], "relaxed_in": "r²SCAN", "starting_structure": "a calculated one from the Alexandria database"}, "ground_state": {"method": "r²SCAN", "program": "dft", "energy_above_hull_meV_per_atom": 107, "magnetic_order": "none"}, "notes_on_the_results": {"notes": ["The free electrons' plasma energy is 3.94 eV (3.2 across c and 5.1 along c). The plasmon is given for light polarised along c, where the crystal conducts best. That polarisation's ε₁ first rises through zero at 2.11 eV, but with an ε₂ of 11 that is too damped to count as a plasmon. The lowest zero that is sharp, or has little loss, is the plasmon at 13.43 eV.", "For light polarised along c, the ε₂ of the transitions between bands is already over 1 at 0.3 eV, the lowest energy that is looked at, so no onset is given. A clear window, in which it stays under 1 just above the plasmon, is looked for only where the plasmon lies under 5 eV.", "At 633 nm, by axis, ε is 5.8 + 37i across c and −0.92 + 12i along c. Depending on the polarisation, it reflects 61% across c and 47% along c, a contrast of 14 points.", "The absorption of a small sphere of it in water has no strong, clear peak between 0.5 and 5 eV, but rises to 66 μm² per μm³ by 5 eV. The sphere's plasmon needs ε₁ near −3.5 and a small ε₂.", "From 0.73 eV to 2.11 eV, ε₁ is negative for one polarisation and positive for another, and that is the widest of several such stretches. But to count as hyperbolic it has to be larger in size than ε₂ in both, and no such range is 0.05 eV wide. Within that stretch it comes nearest at 1.04 eV, where ε is 21 + 28i across c and −20 + 23i along c.", "The remaining notes are on the crystal's structure and ground state.", "The crystal's relaxation moved far from the starting structure."]}, "run_times": {"this_property": ["r²SCAN single point with independent-particle optics (9 atoms, 396 k-points, 124 bands, k·p interpolation between the k-points): 1.8 min on 4 vCPUs (Intel Xeon)."]}}